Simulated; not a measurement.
{"material": "amorphous SiO₂/largely crystalline HfO₂ with an oxide layer of 50% Ba and 50% V", "family": "dipole layers between amorphous silica and largely crystalline hafnia", "design": {"dopant": "Ba", "codopant": "V", "share": 50}, "added_cations_1e14_per_cm2": {"Ba": 3.63, "V": 3.63}, "method": "Learned potentials made this structure. NEP89 quenched the two films, and PET-MAD relaxed them, and then, with every mass set to 25 u, melted the middle of the stack at 5000 K, held it at 3200 K for 4.5 ps, cooled it to 1400 K in 9 ps and then to 100 K, and relaxed it. r²SCAN at 500 eV (PAW, Γ point, dipole correction) then relaxed it for up to 12 steps, towards 0.12 eV/Å. Atoms tagged 0 stayed where the potentials put them, and those tagged 2 moved as one body. The undoped stacks' and crystalline oxides' values were calculated beforehand in the DFT code, with the same PAW files. A threshold shift is the vacuum step of a blank, which is the same stack with a layer of HfO₂, less this stack's.", "check_against_measurements": "This method missed its check: for six elements, differences between mean shifts were 0.32 V off, where 0.25 was allowed and predicting no change gives 0.44. That supports a large change's direction, and not its size. The other quantities are unchecked. No measured shift was compared for Ba. No measured shift was compared for V.", "limits": "There is no silicon channel, gate metal or fixed charge, and the layer was put at the interface by hand. The potentials have no explicit long-range electrostatics. PET-MAD's energies favour large dipoles more than r²SCAN's do, so it probably exaggerates differences between layers. The slab's free faces can set its gap. The melt's height is fixed by an assumed volume for each oxide, which the added thickness mostly repeats.", "note": "This is one small glass. Its step scatters from glass to glass by 0.6 to 1.2 V, depending on the layer, so only the mean of many is a prediction. A state's shares are as the DFT code divides it among the atoms, and another division would give other shares.", "zero_of_the_shifts": "The blank only adds HfO₂ to HfO₂, which should shift nothing, yet its vacuum step lies 0.26 ± 0.05 V from that of the stack with no layer, for an unknown cause. So the zero of these shifts is unsure by about that much, and those from the blank were mostly more negative than the measured ones.", "threshold_shift_of_all_cells_V": {"mean": -0.621, "standard_error": 0.083, "cells": 127, "mean_from_the_stack_with_no_layer": -0.362}, "r2SCAN": {"vacuum_step_hafnia_less_silica_eV": 0.933, "slab_gap_eV": 1.156, "highest_filled_state_shares": {"O": 0.95, "Si": 0.0, "Hf": 0.05, "V": 0.0, "Ba": 0.0}, "lowest_empty_state_shares": {"O": 0.24, "Si": 0.0, "Hf": 0.03, "V": 0.73, "Ba": 0.0}, "threshold_shift_V": -2.932, "largest_force_left_eV_per_angstrom": 0.059, "dopants": {"Ba": {"effective_coordination_number": 6.4, "oxygen_bond_angstrom": 2.77, "share_of_its_oxygens_on_Si": 0.5, "share_of_its_oxygens_on_Hf": 0.38}, "V": {"effective_coordination_number": 3.97, "oxygen_bond_angstrom": 1.735, "share_of_its_oxygens_on_Si": 0.07, "share_of_its_oxygens_on_Hf": 0.53}}, "Si_O_Si_bridges": 45, "oxygens_on_one_Si": 6, "O_O_bonds": 0}, "HSE06_on_that_structure": {"vacuum_step_hafnia_less_silica_eV": 0.977, "slab_gap_eV": 2.256}, "structure_from_the_learned_potentials": {"cell_angstrom": [10.5, 10.5, 30.0], "elements": "O O O O Si O O Si O O O Si O O Si O O Si O O O O O O O O O O Si O Si O Si O O Si O Si O O O O Si O Si O O Si O O Si Si Si O O Si O O O O O Si Si O Si Si O Si Si Si O O O O O O O O O O O Hf Hf O Hf Hf O O O O O O O O O O O O O Hf O Hf O Hf O O O Hf O O O O Hf O O O O O Hf O Hf O Hf Hf Hf Hf Hf Hf Hf Hf O O O Hf Hf O O Hf O O O Hf O Hf O O V O V O V Ba Ba O O O O O O O O Ba Ba O V O", "tags": "1011110101001111001100110100100110001000100101010101011100000001010010011121111122212121112221212222221212111222111122121121111121221222222211121111111111111111111111", "positions_angstrom": [[1.189, 2.072, 9.839], [8.316, 8.392, 5.538], [2.883, 8.363, 15.111], [2.314, 0.448, 12.508], [2.179, 4.161, 12.708], [5.884, 8.104, 16.281], [6.318, 6.711, 5.359], [4.492, 3.734, 10.507], [1.421, 1.264, 5.613], [6.269, 1.005, 10.444], [6.534, 1.057, 6.038], [5.37, 5.598, 6.051], [3.85, 0.013, 10.399], [4.364, 5.114, 9.671], [1.239, 1.41, 13.263], [0.891, 4.211, 11.673], [9.181, 1.003, 5.679], [1.27, 0.757, 8.91], [0.12, 1.842, 12.081], [7.998, 2.161, 12.227], [0.269, 9.429, 5.814], [5.67, 9.144, 5.846], [8.52, 8.742, 10.028], [1.353, 9.777, 9.552], [2.613, 5.385, 7.654], [7.486, 6.968, 14.253], [7.86, 4.992, 8.215], [8.038, 2.604, 7.396], [5.39, 10.461, 13.722], [3.978, 0.631, 5.814], [2.709, 4.539, 6.27], [8.936, 6.088, 10.208], [1.919, 8.27, 9.948], [3.137, 3.019, 6.567], [5.168, 0.045, 8.111], [8.206, 8.943, 8.438], [2.542, 8.506, 11.429], [0.126, 0.5, 6.197], [1.202, 4.577, 5.678], [2.591, 0.856, 7.983], [3.439, 3.856, 11.739], [9.595, 8.329, 7.86], [6.825, 8.054, 6.121], [3.063, 7.456, 9.084], [2.78, 1.459, 6.482], [4.346, 2.437, 9.508], [8.992, 4.563, 5.876], [9.543, 7.546, 10.662], [10.44, 6.802, 5.885], [2.235, 5.408, 13.702], [10.389, 5.257, 6.358], [3.293, 9.889, 11.791], [3.793, 6.082, 8.495], [4.536, 9.518, 12.734], [9.546, 3.616, 10.013], [6.525, 2.029, 11.733], [3.939, 5.173, 5.382], [8.042, 10.459, 7.873], [7.034, 8.044, 7.749], [0.086, 0.824, 7.809], [4.993, 6.322, 7.452], [9.786, 8.22, 6.244], [7.77, 4.099, 6.866], [0.435, 0.701, 14.413], [9.235, 4.966, 9.085], [4.906, 0.871, 9.531], [6.305, 4.276, 6.207], [5.329, 0.082, 6.488], [0.26, 2.924, 10.857], [7.97, 1.132, 6.761], [10.423, 5.112, 7.993], [0.552, 7.434, 10.04], [7.489, 8.845, 20.043], [4.415, 5.527, 15.661], [5.659, 7.173, 24.587], [9.874, 4.485, 15.936], [4.49, 3.868, 20.838], [7.54, 5.043, 20.18], [4.635, 1.839, 18.709], [5.485, 3.999, 17.782], [8.421, 1.921, 22.824], [1.701, 8.918, 24.213], [4.288, 0.17, 23.114], [2.704, 0.018, 17.287], [9.535, 3.671, 23.113], [5.545, 5.51, 20.562], [5.699, 5.416, 22.631], [7.394, 2.388, 19.609], [2.033, 2.804, 13.648], [7.986, 3.468, 17.653], [8.1, 7.167, 24.639], [2.849, 0.169, 24.637], [3.172, 5.42, 22.825], [10.366, 2.503, 18.586], [0.408, 7.171, 24.585], [9.606, 3.408, 20.877], [5.659, 3.669, 24.588], [0.451, 8.917, 22.628], [2.849, 3.669, 24.641], [1.7, 5.419, 24.213], [8.1, 0.168, 24.637], [6.953, 8.918, 24.214], [2.472, 3.347, 17.204], [1.701, 1.917, 24.213], [9.514, 7.247, 20.938], [0.449, 5.42, 22.627], [1.412, 6.075, 16.943], [0.198, 8.901, 20.45], [9.567, 5.137, 18.711], [3.172, 1.92, 22.824], [8.423, 8.918, 22.824], [8.42, 5.42, 22.823], [0.669, 4.127, 17.602], [2.407, 2.163, 20.029], [1.708, 4.762, 19.275], [1.264, 0.007, 19.56], [8.1, 3.671, 24.64], [5.699, 1.911, 22.631], [4.028, 9.294, 16.527], [0.449, 1.91, 22.629], [5.434, 6.218, 17.297], [4.34, 10.415, 20.936], [6.952, 1.917, 24.215], [5.574, 8.862, 20.359], [2.34, 6.604, 18.743], [8.39, 7.218, 19.301], [3.489, 3.567, 19.043], [2.702, 6.467, 15.409], [4.286, 3.67, 23.117], [3.279, 0.35, 19.273], [2.849, 7.169, 24.638], [5.7, 8.917, 22.63], [9.775, 0.204, 20.995], [9.538, 0.17, 23.112], [6.952, 5.419, 24.215], [3.172, 8.919, 22.824], [0.409, 3.671, 24.583], [4.287, 7.171, 23.114], [5.659, 0.17, 24.586], [0.408, 0.169, 24.585], [7.564, 6.122, 17.039], [0.45, 1.752, 20.43], [7.27, 4.162, 15.112], [9.537, 7.17, 23.112], [6.615, 1.4, 17.016], [1.896, 7.956, 20.017], [8.207, 4.622, 16.386], [5.916, 3.51, 11.286], [8.629, 3.869, 19.535], [4.675, 0.187, 15.139], [7.242, 8.326, 15.13], [8.599, 5.044, 12.888], [0.076, 10.424, 16.933], [6.236, 6.926, 19.09], [5.58, 1.43, 12.998], [4.694, 9.442, 18.591], [8.673, 8.896, 15.71], [9.833, 8.418, 18.634], [4.103, 5.597, 18.946], [9.474, 7.679, 12.222], [3.622, 7.371, 17.321], [4.442, 2.873, 15.406], [9.046, 10.199, 12.782], [4.591, 7.207, 21.028], [6.328, 2.42, 18.228], [6.792, 9.681, 13.96]]}, "structure_after_r2SCAN": {"cell_angstrom": [10.5, 10.5, 30.0], "elements": "O O O O Si O O Si O O O Si O O Si O O Si O O O O O O O O O O Si O Si O Si O O Si O Si O O O O Si O Si O O Si O O Si Si Si O O Si O O O O O Si Si O Si Si O Si Si Si O O O O O O O O O O O Hf Hf O Hf Hf O O O O O O O O O O O O O Hf O Hf O Hf O O O Hf O O O O Hf O O O O O Hf O Hf O Hf Hf Hf Hf Hf Hf Hf Hf O O O Hf Hf O O Hf O O O Hf O Hf O O V O V O V Ba Ba O O O O O O O O Ba Ba O V O", "tags": "1011110101001111001100110100100110001000100101010101011100000001010010011121111122212121112221212222221212111222111122121121111121221222222211121111111111111111111111", "positions_angstrom": [[1.188, 2.09, 9.795], [8.316, 8.392, 5.538], [2.86, 8.404, 14.901], [2.328, 0.477, 12.473], [2.166, 4.184, 12.618], [5.834, 8.15, 16.12], [6.318, 6.711, 5.359], [4.513, 3.732, 10.477], [1.421, 1.264, 5.613], [6.281, 1.01, 10.386], [6.534, 1.057, 6.038], [5.37, 5.598, 6.051], [3.824, 0.035, 10.36], [4.375, 5.121, 9.658], [1.239, 1.436, 13.21], [0.904, 4.222, 11.557], [9.181, 1.003, 5.679], [1.27, 0.757, 8.91], [0.122, 1.845, 12.025], [8.036, 2.158, 12.144], [0.269, 9.429, 5.814], [5.67, 9.144, 5.846], [8.52, 8.736, 10.022], [1.337, 9.775, 9.536], [2.613, 5.385, 7.654], [7.309, 6.964, 13.991], [7.86, 4.992, 8.215], [8.038, 2.604, 7.396], [5.394, 10.496, 13.646], [3.978, 0.631, 5.814], [2.709, 4.539, 6.27], [8.95, 6.093, 10.195], [1.918, 8.271, 9.933], [3.137, 3.019, 6.567], [5.168, 0.045, 8.111], [8.206, 8.943, 8.438], [2.536, 8.523, 11.405], [0.126, 0.5, 6.197], [1.202, 4.577, 5.678], [2.591, 0.856, 7.983], [3.457, 3.843, 11.7], [9.595, 8.329, 7.86], [6.825, 8.054, 6.121], [3.068, 7.46, 9.069], [2.78, 1.459, 6.482], [4.35, 2.449, 9.464], [8.992, 4.563, 5.876], [9.56, 7.548, 10.652], [10.44, 6.802, 5.885], [2.19, 5.461, 13.551], [10.389, 5.257, 6.358], [3.293, 9.903, 11.762], [3.793, 6.082, 8.495], [4.57, 9.536, 12.646], [9.518, 3.598, 9.974], [6.557, 2.035, 11.667], [3.939, 5.173, 5.382], [8.042, 10.459, 7.873], [7.034, 8.044, 7.749], [0.086, 0.824, 7.809], [4.993, 6.322, 7.452], [9.786, 8.22, 6.244], [7.77, 4.099, 6.866], [0.428, 0.737, 14.356], [9.235, 4.966, 9.085], [4.9, 0.883, 9.516], [6.305, 4.276, 6.207], [5.329, 0.082, 6.488], [0.244, 2.924, 10.811], [7.97, 1.132, 6.761], [10.423, 5.112, 7.993], [0.558, 7.426, 10.005], [7.386, 8.901, 19.815], [4.359, 5.571, 15.471], [5.55, 7.211, 24.37], [9.788, 4.512, 15.698], [4.39, 3.901, 20.62], [7.449, 5.024, 19.992], [4.54, 1.86, 18.485], [5.434, 4.022, 17.59], [8.313, 1.96, 22.608], [1.593, 8.956, 23.997], [4.179, 0.208, 22.898], [2.579, 0.015, 17.101], [9.426, 3.71, 22.897], [5.457, 5.532, 20.369], [5.591, 5.454, 22.414], [7.348, 2.394, 19.388], [1.999, 2.847, 13.571], [7.917, 3.478, 17.448], [7.992, 7.206, 24.423], [2.74, 0.207, 24.421], [3.064, 5.458, 22.609], [10.294, 2.552, 18.372], [0.299, 7.209, 24.369], [9.539, 3.467, 20.661], [5.55, 3.707, 24.372], [0.342, 8.956, 22.412], [2.741, 3.707, 24.425], [1.592, 5.457, 23.997], [7.992, 0.207, 24.421], [6.845, 8.956, 23.998], [2.399, 3.41, 16.977], [1.593, 1.955, 23.997], [9.409, 7.291, 20.72], [0.341, 5.458, 22.411], [1.323, 6.135, 16.765], [0.111, 8.948, 20.265], [9.454, 5.18, 18.459], [3.063, 1.959, 22.608], [8.315, 8.957, 22.608], [8.312, 5.458, 22.607], [0.598, 4.175, 17.394], [2.308, 2.197, 19.8], [1.617, 4.795, 19.067], [1.171, 0.048, 19.382], [7.991, 3.709, 24.424], [5.591, 1.949, 22.415], [3.942, 9.338, 16.37], [0.34, 1.948, 22.413], [5.361, 6.248, 17.116], [4.232, 10.449, 20.725], [6.843, 1.956, 23.999], [5.478, 8.898, 20.175], [2.272, 6.636, 18.562], [8.309, 7.287, 19.095], [3.399, 3.593, 18.842], [2.648, 6.529, 15.26], [4.178, 3.709, 22.901], [3.177, 0.376, 19.085], [2.741, 7.207, 24.422], [5.591, 8.955, 22.414], [9.671, 0.247, 20.764], [9.429, 0.208, 22.896], [6.844, 5.457, 23.999], [3.063, 8.957, 22.608], [0.3, 3.709, 24.367], [4.178, 7.209, 22.898], [5.551, 0.208, 24.37], [0.3, 0.208, 24.369], [7.473, 6.157, 16.754], [0.354, 1.8, 20.246], [7.196, 4.133, 14.918], [9.429, 7.208, 22.896], [6.529, 1.453, 16.792], [1.815, 8.023, 19.784], [8.127, 4.626, 16.194], [5.95, 3.517, 11.219], [8.551, 3.901, 19.322], [4.626, 0.25, 15.019], [7.199, 8.266, 14.978], [8.618, 5.02, 12.863], [-0.063, 10.512, 16.87], [6.179, 6.926, 18.892], [5.597, 1.455, 12.909], [4.601, 9.468, 18.393], [8.693, 8.782, 15.466], [9.742, 8.479, 18.431], [4.027, 5.617, 18.731], [9.528, 7.68, 12.208], [3.545, 7.403, 17.123], [4.45, 2.943, 15.251], [9.071, 10.181, 12.824], [4.489, 7.234, 20.798], [6.238, 2.431, 18.044], [6.791, 9.721, 13.897]]}, "run_times": ["melt and quench of 2 cells with the learned potential PET-MAD, 64 runs (166 atoms): 2,913 to 5,235 s each on 4 vCPUs (AMD EPYC, Intel Xeon).", "r²SCAN relaxation, 128 runs (166 atoms): 122 to 1,188 s each on 16 vCPUs (AMD EPYC, Intel Xeon).", "HSE06 single point, 4 runs (166 atoms): 581 to 1,053 s each on 16 vCPUs (AMD EPYC)."]}